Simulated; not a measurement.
{"formula": "MgP2", "space_group": "P4_32_12", "property": "point defect", "of": {"defect": "O on P's site", "site": ["P", "8b", 0.196, 0.7199, 0.436]}, "method": {"name": "r²SCAN supercell at one k-point, searched from several starting structures in PBEsol, corrected for its size, and set against HSE06's band edges", "program": "VASP 6.6.1, with our DFT code for the band edges and the permittivity, and pydefect 0.10.1 for the correction"}, "notes": ["Only the nearest neighbours are listed, so longer bonds may be left out.", "The remaining notes are on the crystal's structure and ground state.", "The gap in r²SCAN is typically 20 to 30% too narrow, by our tests."], "caution": "Some of these results are doubtful; see the notes after them.", "structure": {"cell": {"a": 5.31, "c": 19.639}, "sites": [["Mg", "8b", 0.1256, 0.3535, 0.1991], ["P", "8b", 0.0191, 0.0225, 0.6272], ["P", "8b", 0.196, 0.7199, 0.436]], "relaxed_in": "r²SCAN", "starting_structure": "a guess, made by putting other elements into another crystal's structure, and relaxing or resizing it with learned potentials"}, "values": {"host_band_gap_eV": 2.15, "stable_charges": [1, 0, -1], "transition_levels": [{"charges": "+1/0", "above_valence_band_eV": 1.05, "below_conduction_band_eV": 1.11}, {"charges": "0/-1", "above_valence_band_eV": 1.35, "below_conduction_band_eV": 0.8}], "formation_energy_with_fermi_level_at_valence_band_top_eV": {"+1": 2.02, "0": 3.07, "-1": 4.42}, "formation_energy_with_fermi_level_in_mid_gap_eV": 3.07, "growth_for_these_energies": {"favours_the_defect": "most", "chemical_potentials_from_elements_at_0_K_eV": {"O": -4.7, "P": -0.19}, "in_equilibrium_with": ["the phases into which the crystal would decompose, in its place", "solid Mg₃P₂ from the Materials Project", "solid MgP₄ from the Materials Project", "solid MgO from the Materials Project"]}, "unpaired_electrons": {"+1": 0, "0": 1, "-1": 0}, "capture_of_a_carrier": {"charge_before": 1, "captures": "electron", "zero_phonon_line_eV": 1.11, "relaxation_energy_eV": 0.84, "mean_phonon_energy_meV": 19, "huang_rhys_factor": 44.3, "classical_barrier_to_nonradiative_capture_eV": 0.02, "emission_peak_if_radiative_eV": null, "emission_width_at_300_K_eV": null}}, "ground_state": {"method": "r²SCAN", "program": "our DFT code", "energy_above_hull_meV_per_atom": 60, "magnetic_order": "none"}, "notes_on_the_results": {"notes": ["Charges from +1 to −1 were calculated, in a supercell of 96 atoms whose images lie 10.6 Å apart. There, at one mean-value k-point, away from Γ, VASP relaxed 13 defect structures with PBEsol, and then, with r²SCAN, the best at each charge that the defect held. A relaxation stops, often at its first step in the second functional, once it is predicted to gain under 4 meV more in the first or 8 meV in the second, and that gain is counted. One that runs out of steps may have up to 50 meV left. The size correction (after Kumagai and Oba) uses a static permittivity of 8.1 to 8.8 by axis. Of two sites it is on the one that is lowest at a charge of +1, by 0.08 eV in PBEsol. Its other charges were started only there, and on another site its levels may differ.", "Aligned by the mean electrostatic potential, HSE06's valence-band top lies 0.32 eV below r²SCAN's, and its conduction-band bottom 0.16 eV above r²SCAN's, whose gap is 1.67 eV with the supercell's settings. Unless it is said below, a deep level stays put while those edges move, so its depth changes by that edge's shift.", "At a charge of +1, it has 1 P at 1.64 Å and 2 Mg at 2.06 Å, where P had 2 P at 2.17 to 2.22 Å and 2 Mg at 2.55 to 2.60 Å (of which 1 P is now 3.04 Å away), and lies 0.9 Å off the site, and one P atom has moved 1.2 Å towards the defect's site. At a charge of 0, with one unpaired electron and 56% of the atoms' spin on one P, it has 1 P at 1.67 Å and 2 Mg at 2.03 Å, where P had 2 P at 2.17 to 2.22 Å and 2 Mg at 2.55 to 2.60 Å (of which 1 P is now 3.28 Å away), and lies 0.8 Å off the site. At a charge of −1, it has 1 P at 1.67 Å and 2 Mg at 2.00 to 2.04 Å, where P had 2 P at 2.17 to 2.22 Å and 2 Mg at 2.55 to 2.60 Å (of which 1 P is now 3.03 Å away), and lies 1.1 Å off the site.", "These energies put the crystal 60 meV per atom above its competing phases of other formulas, so it is taken as level with them, which narrows the chemical potentials' range or fixes them.", "At a charge of +1 the defect can capture an electron from the conduction-band bottom, which frees 1.11 eV. The atoms then move, by 7.7 amu^½ Å in mass-weighted distance, and give 0.84 eV to phonons, so the emission peaks at 0.27 eV. Of that relaxation, 0.03 eV is the correction for the cell's size, mostly for the ions' polarisation beyond it. The motion and its forces are only those within the cell. By the forces that set off that motion, the phonons' mean energy is 19 meV, and so the Huang–Rhys factor is 44. That makes the band 0.30 eV wide at half its height in the cold, and 0.50 eV at 300 K. The two states' parabolas cross 0.02 eV up, which is the classical barrier to capture without light. Any error in HSE06's gap passes into these energies. Stiff modes rule the phonons' mean energy, so the Huang–Rhys factor is a lower bound. By these energies so much of what the capture frees goes to phonons that it would hardly give light, so its peak and width are only for information. In our tests in GaN, this method's emission peaks were 0.15 to 0.9 eV too low.", "O₂ is taken as no richer than at 1000 K and 1 bar, and all else is at 0 K. No growth is in equilibrium with so unstable a crystal. Its own atoms' chemical potentials are on average 0.06 eV higher than those that are used, and one element's may be many times that, which would shift the formation energies, but not the levels."], "on_the_method": {"known_error": "Twenty donors' levels were 0.15 eV from measured ones on average, but the seven deeper than 0.1 eV were 0.4 off and the worst 1.4; formation energies were 0.5 eV off for Schottky and Frenkel pairs, nearly all in halides, and a like calculation of neutral oxygen vacancies was 0.8 eV off."}}, "run_times": {"this_property": ["Our DFT code, r²SCAN single point (24 atoms, 18 k-points): 14 s on 4 vCPUs (AMD EPYC).", "Our DFT code, HSE06 single point with band energies (24 atoms, 18 k-points, bands at 3 k-points): 2.5 min on 16 vCPUs (Intel Xeon).", "Our DFT code, r²SCAN single point with band energies (24 atoms, 36 k-points, bands at 4 k-points): 16 s on 4 vCPUs (AMD EPYC).", "Our DFT code, r²SCAN DFPT Γ-point phonons, permittivity and Born charges with their ground state (24 atoms, 32 k-points, further k-points of its own for the field's response): 2.0 min on 16 vCPUs (AMD EPYC).", "pydefect, finite-size charge corrections, 13 runs: 2 to 4 s each on 4 vCPUs (AMD EPYC), summing to 38 s.", "Its runs, timed or not, include those on the perfect crystal, and any on an element, but not those behind its hull of competing phases."]}}